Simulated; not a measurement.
{"formula": "Y2RhAuC", "space_group": "P4/mmm", "property": "relaxed structure and formation energy", "method": {"name": "r²SCAN", "program": "dft", "known_error": "On alloys and other crystals with few anions or none in our tests, it missed measured formation enthalpies by 0.05 eV per atom and volumes by 1.5% on average. Its competing phases and elements may have used any of our builds. Put on one zero, their energies agreed within 0.13 meV per atom in nine of ten, but about one magnetic run in fifty ended in another state."}, "notes": ["A learned potential took the relaxation's first steps, and DFT finished it. No distortion of lower symmetry was looked for, except any that an order of spins or orbitals brings, so the crystal may be unstable against one.", "The values with spin–orbit coupling rest on a further run, with no atom moved. All the others leave it out.", "The hull is built from a list of measured and predicted phases of these elements, in the same method. Most of those were relaxed by a learned potential and then loosely by DFT, which in a few left the potential's cell as it was.", "In our tests the cohesive energies of 22 transition metals missed by 0.4 eV per atom on average, and a compound carries its elements' errors in proportion.", "The states at the Fermi level are averaged over about 0.1 eV.", "Our list of phases has no other structure of this formula, so none was compared."], "values": {"formation_energy_eV_per_atom": -0.737, "energy_above_hull_meV_per_atom": 14, "cohesive_energy_eV_per_atom": 5.68, "band_gap_eV": 0.0, "states_at_fermi_level_per_eV_per_atom": 0.27, "unenhanced_sommerfeld_coefficient_mJ_per_K2_per_mol_of_atoms": 0.64, "density_g_per_cm3": 8.5, "volume_Å3_per_atom": 19.14, "magnetic_order": "none", "formation_energy_with_spin_orbit_eV_per_atom": -0.742, "band_gap_with_spin_orbit_eV": 0.0, "states_at_fermi_level_with_spin_orbit_per_eV_per_atom": 0.27, "dimensions_of_bonding": 3, "is_polar": false, "nearest_neighbours_Å": {"Rh–C": 1.92, "Y–C": 2.49, "Y–Au": 3.15}, "neighbours": {"Y": "2 C at 2.49 Å (180° apart), 4 Rh at 3.15 Å, 4 Au at 3.15 Å and 4 Y at 3.53 Å", "Rh": "2 C at 1.92 Å (180° apart), 8 Y at 3.15 Å and 4 Au at 3.53 Å", "Au": "8 Y at 3.15 Å and 4 Rh at 3.53 Å", "C": "2 Rh at 1.92 Å (180° apart) and 4 Y at 2.49 Å [CRh₂Y₄ octahedron]"}, "shortest_distances_of_other_pairs_Å": {"Rh–Rh": 3.85, "Au–Au": 3.85}, "lowest_mixture_of_other_formulas": [{"formula": "Y4C7", "space_group": "P2_1/c", "share_of_atoms": 0.314, "formation_energy_eV_per_atom": -0.451, "structure_is_from": "the Materials Project"}, {"formula": "YRh", "space_group": "Pm-3m", "share_of_atoms": 0.286, "formation_energy_eV_per_atom": -0.874, "structure_is_from": "the Materials Project"}, {"formula": "Y3Rh2Au3", "space_group": "P-62m", "share_of_atoms": 0.229, "formation_energy_eV_per_atom": -0.882, "structure_is_from": "Alexandria"}, {"formula": "YAu2", "space_group": "I4/mmm", "share_of_atoms": 0.171, "formation_energy_eV_per_atom": -0.919, "structure_is_from": "the Materials Project"}], "energy_above_that_mixture_meV_per_atom": 14}, "structure": {"cell": {"a": 4.988, "c": 3.847}, "sites": [["Y", "2e", 0, 0.5, 0.5], ["Rh", "1a", 0, 0, 0], ["Au", "1c", 0.5, 0.5, 0], ["C", "1b", 0, 0, 0.5]], "relaxed_in": "r²SCAN", "before_relaxation": {"source": "a calculated one from the Alexandria database", "space_group": "P4/mmm", "cell": {"a": 5.007, "c": 3.89}, "sites": [["Y", "2e", 0, 0.5, 0.5], ["Rh", "1a", 0, 0, 0], ["Au", "1c", 0.5, 0.5, 0], ["C", "1b", 0, 0, 0.5]]}}, "notes_on_the_results": {"notes": ["The formation energy is relative to hcp Y (ferromagnetic in r²SCAN, unlike the real metal; the moments lower that metal by about 40 meV per Y atom), fcc Rh, fcc Au and graphite.", "No lower state came from starting with parallel or opposed spins."]}, "run_times": {"relaxation_and_ground_state": ["The learned potential PET-MAD, first guess at the structure, which DFT may not use (5 atoms): 15 s on 4 vCPUs (AMD EPYC).", "r²SCAN single point, 12 runs: from 5 s (5 atoms, 384 k-points, light settings) to 13 s (10 atoms, 192 k-points, spin-polarised, light settings) on 4 vCPUs (AMD EPYC), summing to 1.8 min.", "r²SCAN relaxation, 2 runs (5 atoms): 12 s (384 k-points, 4 steps) and 16 s (882 k-points, 3 steps) on 4 vCPUs (AMD EPYC).", "r²SCAN single point with band energies (5 atoms, 448 k-points, bands at 228 k-points): 13 s on 4 vCPUs (AMD EPYC).", "r²SCAN single point with density of states (5 atoms, 250 k-points, 2,000-point k-mesh for the density of states): 15 s on 4 vCPUs (AMD EPYC).", "r²SCAN+SOC single point with density of states (5 atoms, 250 k-points, 2,000-point k-mesh for the density of states): 12 s on 16 vCPUs (AMD EPYC).", "Together these used 15 vCPU-minutes."]}}